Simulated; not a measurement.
{"formula": "C12H14N4O4", "space_group": "P-1", "property": "electric field gradients and quadrupole couplings", "method": {"name": "r²SCAN+rVV10", "program": "dft", "known_error": "In our tests on 74 crystals, 83 quadrupole couplings of various elements lay typically 10% from the measured ones, and within 25% four times in five, though small ones can be far off."}, "notes": ["The gradients are for atoms at rest. Vzz is the tensor's principal value of largest size. A coupling is the size of eQVzz/h, for the isotope's tabulated quadrupole moment Q (Stone, IAEA, INDC(NDS)-0833, 2021). A site's number counts its element's sites in the structure's order.", "Our tests had no ²H, and no ¹⁴N in a molecule. Where water or a CH₃, NH₃ or NH₄ group turns, a measured coupling is an average, and can be far smaller."], "caution": "Some of these results are doubtful; see the notes after them.", "values": {"sites": {"C1": {"Vzz_1e21_V_per_m2": 1.05, "asymmetry": 0.69}, "C2": {"Vzz_1e21_V_per_m2": -0.62, "asymmetry": 0.2}, "C3": {"Vzz_1e21_V_per_m2": 0.6, "asymmetry": 0.61}, "C4": {"Vzz_1e21_V_per_m2": 3.71, "asymmetry": 0.3}, "C5": {"Vzz_1e21_V_per_m2": 0.75, "asymmetry": 0.71}, "C6": {"Vzz_1e21_V_per_m2": 2.53, "asymmetry": 0.93}, "C7": {"Vzz_1e21_V_per_m2": 3.58, "asymmetry": 0.36}, "C8": {"Vzz_1e21_V_per_m2": 2.24, "asymmetry": 0.74}, "C9": {"Vzz_1e21_V_per_m2": 2.66, "asymmetry": 0.37}, "C10": {"Vzz_1e21_V_per_m2": -0.85, "asymmetry": 0.6}, "C11": {"Vzz_1e21_V_per_m2": 3.67, "asymmetry": 0.26}, "C12": {"Vzz_1e21_V_per_m2": -2.47, "asymmetry": 0.97}, "H1": {"Vzz_1e21_V_per_m2": 2.71, "asymmetry": 0.01, "isotope": "2H", "quadrupole_coupling_size_MHz": 0.188, "highest_NQR_line_MHz": 0.141}, "H2": {"Vzz_1e21_V_per_m2": 2.69, "asymmetry": 0.03, "isotope": "2H", "quadrupole_coupling_size_MHz": 0.186, "highest_NQR_line_MHz": 0.141}, "H3": {"Vzz_1e21_V_per_m2": 2.77, "asymmetry": 0.02, "isotope": "2H", "quadrupole_coupling_size_MHz": 0.191, "highest_NQR_line_MHz": 0.145}, "H4": {"Vzz_1e21_V_per_m2": 2.75, "asymmetry": 0.07, "isotope": "2H", "quadrupole_coupling_size_MHz": 0.19, "highest_NQR_line_MHz": 0.146}, "H5": {"Vzz_1e21_V_per_m2": 2.85, "asymmetry": 0.03, "isotope": "2H", "quadrupole_coupling_size_MHz": 0.197, "highest_NQR_line_MHz": 0.149}, "H6": {"Vzz_1e21_V_per_m2": 2.71, "asymmetry": 0.01, "isotope": "2H", "quadrupole_coupling_size_MHz": 0.187, "highest_NQR_line_MHz": 0.141}, "H7": {"Vzz_1e21_V_per_m2": 2.62, "asymmetry": 0.01, "isotope": "2H", "quadrupole_coupling_size_MHz": 0.181, "highest_NQR_line_MHz": 0.136}, "H8": {"Vzz_1e21_V_per_m2": 2.71, "asymmetry": 0.01, "isotope": "2H", "quadrupole_coupling_size_MHz": 0.187, "highest_NQR_line_MHz": 0.141}, "H9": {"Vzz_1e21_V_per_m2": 3.19, "asymmetry": 0.17, "isotope": "2H", "quadrupole_coupling_size_MHz": 0.22, "highest_NQR_line_MHz": 0.175}, "H10": {"Vzz_1e21_V_per_m2": 2.87, "asymmetry": 0.05, "isotope": "2H", "quadrupole_coupling_size_MHz": 0.198, "highest_NQR_line_MHz": 0.151}, "H11": {"Vzz_1e21_V_per_m2": 2.8, "asymmetry": 0.0, "isotope": "2H", "quadrupole_coupling_size_MHz": 0.193, "highest_NQR_line_MHz": 0.145}, "H12": {"Vzz_1e21_V_per_m2": 2.77, "asymmetry": 0.02, "isotope": "2H", "quadrupole_coupling_size_MHz": 0.192, "highest_NQR_line_MHz": 0.145}, "H13": {"Vzz_1e21_V_per_m2": 2.86, "asymmetry": 0.01, "isotope": "2H", "quadrupole_coupling_size_MHz": 0.198, "highest_NQR_line_MHz": 0.149}, "H14": {"Vzz_1e21_V_per_m2": 2.7, "asymmetry": 0.02, "isotope": "2H", "quadrupole_coupling_size_MHz": 0.186, "highest_NQR_line_MHz": 0.141}, "O1": {"Vzz_1e21_V_per_m2": -21.7, "asymmetry": 0.78, "isotope": "17O", "quadrupole_coupling_size_MHz": 13.4, "highest_NQR_line_MHz": 3.68}, "O2": {"Vzz_1e21_V_per_m2": -21.1, "asymmetry": 0.85, "isotope": "17O", "quadrupole_coupling_size_MHz": 13.1, "highest_NQR_line_MHz": 3.54}, "O3": {"Vzz_1e21_V_per_m2": -21.6, "asymmetry": 0.74, "isotope": "17O", "quadrupole_coupling_size_MHz": 13.4, "highest_NQR_line_MHz": 3.69}, "O4": {"Vzz_1e21_V_per_m2": -21.8, "asymmetry": 0.73, "isotope": "17O", "quadrupole_coupling_size_MHz": 13.5, "highest_NQR_line_MHz": 3.73}, "N1": {"Vzz_1e21_V_per_m2": -2.12, "asymmetry": 0.37, "Vzz_axis": "at 61° to its shortest bond (to O)", "isotope": "14N", "quadrupole_coupling_size_MHz": 1.05, "highest_NQR_line_MHz": 0.884}, "N2": {"Vzz_1e21_V_per_m2": -1.74, "asymmetry": 0.66, "Vzz_axis": "at 58° to its shortest bond (to O)", "isotope": "14N", "quadrupole_coupling_size_MHz": 0.862, "highest_NQR_line_MHz": 0.788}, "N3": {"Vzz_1e21_V_per_m2": -7.15, "asymmetry": 0.71, "Vzz_axis": "at 89° to the line to its nearest atom, an H", "isotope": "14N", "quadrupole_coupling_size_MHz": 3.53, "highest_NQR_line_MHz": 3.28}, "N4": {"Vzz_1e21_V_per_m2": -10.2, "asymmetry": 0.65, "Vzz_axis": "at 42° to its shortest bond (to C)", "isotope": "14N", "quadrupole_coupling_size_MHz": 5.02, "highest_NQR_line_MHz": 4.58}}}, "structure": {"cell": {"a": 6.798, "b": 7.722, "c": 11.6, "alpha": 89.13, "beta": 78.14, "gamma": 80.24}, "sites": [["C", "2i", 0.0081, 0.2207, 0.1231], ["C", "2i", 0.1112, 0.228, -0.006], ["C", "2i", 0.1618, 0.1404, 0.1978], ["C", "2i", 0.2325, 0.6437, 0.4966], ["C", "2i", 0.2737, 0.3442, 0.9832], ["C", "2i", 0.3001, 0.6857, 0.3785], ["C", "2i", 0.348, 0.2259, 0.1766], ["C", "2i", 0.3378, 0.6774, 0.5797], ["C", "2i", 0.4219, 0.2012, 0.5711], ["C", "2i", 0.4366, 0.2673, 0.052], ["C", "2i", 0.4691, 0.7651, 0.3453], ["C", "2i", 0.4826, 0.2467, 0.4506], ["H", "2i", -0.0001, 0.2768, 0.9403], ["H", "2i", 0.0587, 0.6452, 0.8444], ["H", "2i", 0.1157, 0.8553, 0.8643], ["H", "2i", 0.0852, 0.1432, 0.2904], ["H", "2i", 0.0977, 0.5841, 0.5219], ["H", "2i", 0.1817, 0.095, 0.9601], ["H", "2i", 0.2109, 0.0005, 0.1726], ["H", "2i", 0.2019, 0.4752, 0.0194], ["H", "2i", 0.2533, 0.161, 0.394], ["H", "2i", 0.2878, 0.6457, 0.6709], ["H", "2i", 0.3465, 0.3614, 0.8917], ["H", "2i", 0.4508, 0.6477, 0.9476], ["H", "2i", 0.4797, 0.1996, 0.7449], ["H", "2i", 0.5202, 0.1433, 0.008], ["O", "2i", 0.0502, 0.5634, 0.3201], ["O", "2i", 0.1406, 0.0911, 0.5419], ["O", "2i", 0.2056, 0.0813, 0.717], ["O", "2i", 0.256, 0.6839, 0.1874], ["N", "2i", 0.1952, 0.6427, 0.2897], ["N", "2i", 0.2462, 0.1202, 0.613], ["N", "2i", 0.3788, 0.2188, 0.3678], ["N", "2i", 0.4473, 0.263, 0.2539]], "relaxed_in": "r²SCAN+rVV10", "starting_structure": "a measured one from the Crystallography Open Database"}, "ground_state": {"method": "r²SCAN+rVV10", "program": "dft", "energy_above_hull_meV_per_atom": 398, "magnetic_order": "none"}, "notes_on_the_results": {"notes": ["By Löwdin's projections, N1's p orbital along the axis of Vzz holds 1.12 electrons, and the two across it 1.06 each on average; N3's p orbital along the axis of Vzz holds 1.54 electrons, and the two across it 1.19 each on average; N4's p orbital along the axis of Vzz holds 1.57 electrons, and the two across it 1.11 each on average. These counts move charge from anions to cations, so they compare only between sites with like neighbours, and to about 0.03 electron. In our tests such counts followed large changes of a gradient, but not always those of about 10%.", "Where the asymmetry is near 1, Vzz's sign and axis say little.", "The remaining notes are on the crystal's structure and ground state.", "Its volume ends 9% smaller than in the measured structure from which it began. The calculation leaves out thermal and zero-point expansion.", "In our tests on crystals of molecules, so narrow a gap in r²SCAN+rVV10 was typically 25 to 40% narrower than HSE06's, which may itself be too narrow."]}, "run_times": {"this_property": ["r²SCAN+rVV10 single point with electric field gradients (68 atoms, 80 k-points): 46 s on 16 vCPUs (Intel Xeon).", "r²SCAN+rVV10 single point (68 atoms, 80 k-points): 38 s on 16 vCPUs (AMD EPYC).", "Together these used 22 vCPU-minutes."]}}